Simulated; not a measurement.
{"step": "H2* + Cl* → HCl* + H*", "face": "Ru(0001)", "about": "Part of a network of reactions for the thermal atomic layer deposition of Ru on itself. The slab was cut from the crystal at rev-vdW-DF2's lattice (a = 2.711, c = 4.276 Å), and is 6.4 Å thick, with its lowest 50% of atoms held. In rev-vdW-DF2's tests of this slab with Cl, CO and an adatom, a finer k-mesh than the energies' moved an energy of adsorption by up to 0.01 eV (0.5%), a wider cell (where the site was the same) by 0.01 eV (0.6%), and more held layers by 0.07 eV (3.3%), where the percentages are of those energies' mean size.", "method": "Plane-wave PAW DFT in our DFT code. rev-vdW-DF2 made the structures and vibrations, from starts that learned potentials proposed, and r²SCAN+rVV10, optB88-vdW and RPBE are single points on those structures. optB88-vdW is close kin to rev-vdW-DF2, so their agreement shows little, and RPBE has no dispersion, so it binds large fragments too weakly. A star marks what is adsorbed. Each fragment is alone in its cell on a clean face, where a film that grows is crowded and rough. Energies are electronic, with no zero-point energy unless they say so. The slab is Ru64, with its lowest 32 atoms held, in a cell of 1.02 nm² by 27.5 Å, with a dipole correction. Its k-mesh is 2×2 shifted for structures and 3×3 shifted for energies, which are extrapolated from a Gaussian smearing of 0.2 eV. Each energy had a search for lower electronic states. rev-vdW-DF2's also tested for a magnet, and the other methods have spin only where it found one. Wavenumbers are with the slab held still, so by the reduced mass the stretch of a bond to one of its atoms is too low, by up to about half where that atom is much the lighter. Reactants and products are each at their lowest found, and apart, from runs that aren't among those timed here. For a metal complex that any cycle doses, a whole silane, H2, O2, O3 and N2O, that is only among the forms in which it lands from the gas. Atoms count as bonded within 1.22 times the sum of their covalent radii plus 0.1 Å, and hollows of different stacking aren't told apart.", "search": "The learned potential PET-MAD began 36 scans and 80 guesses with the bonds half made, and refined the lowest. Another learned potential climbed from 32 copies of the lowest tops. DFT tried 1 of the lowest paths, and a lower one may exist. Moves between sites and conformers are taken to be faster than the step. One calculator jumped between all these structures, which is the likely cause of any warning on its trajectory's energy.", "known_errors": ["Against 15 barriers of small molecules on Ru, Rh, Ir and NiAl, derived from measurements (three are those of functionals that match molecular beams, one of them RPBE), the mean absolute error was 0.41 eV (46% of the mean size) in rev-vdW-DF2, 0.50 (55%) in r²SCAN+rVV10, 0.35 (39%) in optB88-vdW and 0.16 (18%) in RPBE. On average rev-vdW-DF2 put the 7 from the gas 0.56 eV (77%) too low, the 5 splittings on the surface 0.29 eV (31%) too low and the 3 recombinations 0.28 eV (22%) too high. In rev-vdW-DF2, 29 differences between them of over 0.2 eV (0.87 on average) were 58% off, and 86% had the right sign. So rev-vdW-DF2 missed our pass mark (0.2 eV and 25%, with differences under 50% off and 85% right in sign). RPBE met it. Trends between faces are barely tested. No measured case had a halogen, a precursor or a large ligand, or was on Mo or a silicide.", "A random 162 steps were searched again on PET-MAD alone, about three times as hard and from another seed. In rev-vdW-DF2 its top was over 0.1 eV lower (about 14% of a typical barrier) in 24, and that much higher in 11. Only 10 of the lower ones were converged saddles that lead to the products, and those were at most 0.5 eV lower.", "As a test of the program alone, VASP made r²SCAN+rVV10 single points on the same structures for 1099 steps of smaller fragments without spin. Its barriers differed from our DFT code's by a mean 0.004 eV (0.6% of their mean size), and by at most 0.03."], "outcome": "On the lowest proposed path DFT couldn't converge this step's saddle, so the barrier is only an estimate, which may be too high or too low. The top is no stationary point: DFT relaxed it with its reacting coordinates held where PET-MAD's path was highest, and with springs on any other bond within the adsorbate that was about to part. Its distances from the slab were held too, as a first relaxation slid away from that point or was otherwise unsound. ", "reaction_energy_eV": {"rev-vdW-DF2": 1.29, "r²SCAN+rVV10": 1.42, "optB88-vdW": 1.25, "RPBE": 1.13, "range": "0.29 eV, 23% of their mean size (0.17 eV without RPBE)", "signs": "agree"}, "in_rev-vdW-DF2": {"apart": {"H2*": "H to 1 Ru (×2)", "Cl*": "Cl to 3 Ru", "HCl*": "Cl to 1 Ru", "H*": "H to 3 Ru"}, "at_the_top": {"bonds_to_the_slab_Å": {"H1–Ru(s)": [1.9, 1.9, 1.92]}, "own_bonds_Å": {"H2–Cl3": 1.3}, "bader_charge_e": -0.32, "bader_charges_e": {"H1": -0.25, "H2": 0.24, "Cl3": -0.31}, "work_function_eV": {"clean": 5.3, "with_it": 5.58}, "d_band_centre_of_the_bonded_atoms_when_clean_eV": -1.46, "largest_move_of_a_slab_atom_Å": 0.03, "wavenumbers_cm-1": "289i 272i 26 33 51 696 730 1074 2608", "structure_Å": "H1 0.00 0.00 1.07; H2 -1.38 2.36 2.30; Cl3 -1.91 2.44 3.48; Ru(s) -1.39 -0.80 0.02; Ru(s) 1.36 -0.80 0.02; Ru(s) -0.01 1.58 0.02"}}, "run_times": ["a search for a fragment's poses with the learned potential PET-MAD (66 atoms): 158 s on 16 vCPUs (AMD EPYC).", "a search for a step's saddles with the learned potential PET-MAD (67 atoms): 2,751 s on 16 vCPUs (AMD EPYC).", "rev-vdW-DF2 search for a saddle and its ends in our DFT code, with the learned potential PET-MAD choosing the steps (67 atoms): 4,042 s on 16 vCPUs (AMD EPYC).", "rev-vdW-DF2 relaxation of a slab in our DFT code (64 atoms): 29 s on 16 vCPUs (AMD EPYC).", "rev-vdW-DF2 single point on a slab in our DFT code, with a search for lower electronic states, 3 runs (64 to 67 atoms): 17 to 310 s each on 16 vCPUs (AMD EPYC).", "r²SCAN+rVV10 single point on a slab in our DFT code, with a search for lower electronic states, 2 runs (64 to 67 atoms): 195 to 205 s each on 16 vCPUs (AMD EPYC).", "optB88-vdW single point on a slab in our DFT code, with a search for lower electronic states, 2 runs (64 to 67 atoms): 38 to 56 s each on 16 vCPUs (AMD EPYC).", "RPBE single point on a slab in our DFT code, with a search for lower electronic states, 2 runs (64 to 67 atoms): 31 to 57 s each on 16 vCPUs (AMD EPYC).", "searches for saddles and their ends with a learned potential, and not DFT (67 atoms): 27 s on one shared H100.", "rev-vdW-DF2 relaxation of a held top in our DFT code, with the learned potential PET-MAD choosing the steps (67 atoms): 85 s on 16 vCPUs (AMD EPYC).", "rev-vdW-DF2 force constants of an adsorbate by finite differences in our DFT code (67 atoms): 479 s on 16 vCPUs (Intel Xeon)."]}